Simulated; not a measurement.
{"formula": "Ca2CoRhN2", "space_group": "Pmmm", "property": "relaxed structure and formation energy", "method": {"name": "r²SCAN", "program": "dft", "known_error": "On magnetic metals in our tests, it missed measured formation enthalpies by 0.08 eV per atom and volumes by 2% on average. Its competing phases and elements may have used one too. Put on one zero, their energies agreed within 0.13 meV per atom in nine of ten, but about one magnetic run in fifty ended in another state."}, "notes": ["A learned potential took the relaxation's first steps, and DFT finished it. No distortion of lower symmetry was looked for, except any that an order of spins or orbitals brings, so the crystal may be unstable against one.", "The hull is built from a list of measured and predicted phases of these elements, in the same method. Most of those were relaxed by a learned potential and then loosely by DFT, which in a few left the potential's cell as it was.", "In our tests the cohesive energies of 22 transition metals missed by 0.4 eV per atom on average, and a compound carries its elements' errors in proportion.", "The states at the Fermi level are averaged over about 0.1 eV.", "A label such as N1 counts that element's sites, in the structure's order.", "Our list of phases has no other structure of this formula, so none was compared.", "r²SCAN can give a metal moments that are too large, or that the real one lacks, and can choose the wrong order."], "caution": "Some of these results are doubtful; see the notes after them.", "structure": {"cell": {"a": 3.557, "b": 3.74, "c": 7.014}, "sites": [["Ca", "2q", 0, 0, 0.2493], ["Co", "1f", 0.5, 0.5, 0], ["Rh", "1h", 0.5, 0.5, 0.5], ["N", "1d", 0.5, 0, 0.5], ["N", "1e", 0, 0.5, 0]], "relaxed_in": "r²SCAN", "before_relaxation": {"source": "a calculated one from the Open Quantum Materials Database", "space_group": "Pmmm", "cell": {"a": 3.496, "b": 3.768, "c": 7.016}, "sites": [["Ca", "2q", 0, 0, 0.2441], ["Co", "1f", 0.5, 0.5, 0], ["Rh", "1h", 0.5, 0.5, 0.5], ["N", "1d", 0.5, 0, 0.5], ["N", "1e", 0, 0.5, 0]]}}, "values": {"formation_energy_eV_per_atom": -0.713, "energy_above_hull_meV_per_atom": 1, "cohesive_energy_eV_per_atom": 4.7, "band_gap_eV": 0.0, "states_at_fermi_level_per_eV_per_atom": 0.32, "unenhanced_sommerfeld_coefficient_mJ_per_K2_per_mol_of_atoms": 0.75, "density_g_per_cm3": 4.81, "volume_Å3_per_atom": 15.55, "magnetic_order": "antiferromagnetic", "kind_of_order_is_decided_in_this_method": true, "net_moment_μB_per_formula_unit": 0.0, "dimensions_of_bonding": 3, "is_polar": false, "nearest_neighbours_Å": {"Co–N": 1.78, "Rh–N": 1.87, "Ca–N": 2.5}, "neighbours": {"Ca": "4 N (2 at 2.50 and 2 at 2.56 Å), 4 Co at 3.12 Å and 4 Rh at 3.12 Å [CaN₄ tetrahedron, angles 91 to 119°]", "Co": "2 N at 1.78 Å (180° apart) and 8 Ca at 3.12 Å", "Rh": "2 N at 1.87 Å (180° apart) and 8 Ca at 3.12 Å", "N1": "2 Rh at 1.87 Å (180° apart) and 4 Ca at 2.50 Å [NRh₂Ca₄ octahedron]", "N2": "2 Co at 1.78 Å (180° apart) and 4 Ca at 2.56 Å [NCo₂Ca₄ octahedron, angles 86 to 94°]"}, "shortest_distances_of_other_pairs_Å": {"Ca–Ca": 3.5, "Co–Rh": 3.51, "Co–Co": 3.56, "Rh–Rh": 3.56}, "lowest_mixture_of_other_formulas": [{"formula": "CaCoN", "space_group": "P4_2/mmc", "share_of_atoms": 0.5, "formation_energy_eV_per_atom": -0.709, "structure_is_by_analogy": true}, {"formula": "CaRhN", "space_group": "P4_2/mmc", "share_of_atoms": 0.5, "formation_energy_eV_per_atom": -0.718, "structure_is_from": "Alexandria"}], "energy_above_that_mixture_meV_per_atom": 1}, "notes_on_the_results": {"notes": ["Through its 4 N, Ca shares edges with 2 Ca, and corners with 8 Ca (Ca–N–Ca 91 to 180°). That count leaves out Co and Rh.", "The formation energy is relative to fcc Ca, ferromagnetic fcc Co (lower in r²SCAN than its usual form), fcc Rh and N₂ molecules.", "Without a U, r²SCAN may turn an insulating nitride with moments into a metal: in our tests HSE06 opened a gap of over 0.3 eV in 12 of 40 such metals."]}, "run_times": {"relaxation_and_ground_state": ["The learned potential PET-OMat, first guess at the structure, which DFT may not use (6 atoms): 8 s on 4 vCPUs (Intel Xeon).", "r²SCAN single point, 8 runs (6 atoms): from 10 s (486 k-points, light settings) to 33 s (900 k-points, spin-polarised) on 4 vCPUs (AMD EPYC), summing to 2.3 min.", "r²SCAN single point, 12 runs (spin-polarised): from 11 s (12 atoms, 256 k-points, light settings) to 32 s (24 atoms, 162 k-points, light settings) on 16 vCPUs (AMD EPYC), summing to 3.5 min.", "r²SCAN relaxation, 6 runs (spin-polarised): from 15 s (12 atoms, 200 k-points, 6 steps) to 33 s (12 atoms, 512 k-points, 4 steps) on 16 vCPUs (AMD EPYC), summing to 2.3 min.", "r²SCAN single point with band energies (12 atoms, 512 k-points, bands at 222 k-points, spin-polarised): 39 s on 16 vCPUs (AMD EPYC).", "Together these used 1.9 vCPU-hours."]}}